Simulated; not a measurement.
{"formula": "Ca3HfZr2N6", "space_group": "C2/m", "property": "point defect", "of": {"defect": "Li on Ca's site", "site": ["Ca", "2a", 0, 0, 0]}, "method": {"name": "HSE06 supercell at one k-point, with the atoms held where r²SCAN left them after a search in PBEsol, and corrected for its size", "program": "VASP 6.6.1, with our DFT code for the band gap and the permittivities, and pydefect 0.10.1 for the correction"}, "notes": ["Charges from +1 to −1 were calculated, in a supercell of 72 atoms whose images lie 9.9 Å apart. There, at one mean-value k-point, away from Γ, VASP relaxed eleven defect structures with PBEsol, and then, with r²SCAN, the best at each charge that the defect held. A relaxation stops, often at its first step in the second functional, once it is predicted to gain under 4 meV more in the first or 8 meV in the second, and that gain is counted. One that runs out of steps may have up to 50 meV left. The size correction (after Kumagai and Oba) uses a static permittivity of 29 to 93 by axis. Of two sites it is on the one that is lowest at a charge of −1, by 0.02 eV in PBEsol. Its other charges were started only there, and on another site its levels may differ.", "Only the nearest neighbours are listed, so longer bonds may be left out.", "A shallow level's depth isn't the hybrid's own, since the model takes its mass and permittivity from the study in r²SCAN."], "caution": "Some of these results are doubtful; see the notes after them.", "values": {"host_band_gap_eV": 1.41, "stable_charges": [0, -1], "transition_levels": [{"charges": "0/-1", "above_valence_band_eV": 0.0, "below_conduction_band_eV": 1.41, "kind": "shallow acceptor"}]}, "structure": {"cell": {"a": 14.691, "b": 3.3, "c": 6.767, "beta": 105.31}, "sites": [["Ca", "2a", 0, 0, 0], ["Ca", "4i", 0.3335, 0, 0.6664], ["Hf", "2c", 0, 0, 0.5], ["Zr", "4i", 0.3337, 0, 0.1672], ["N", "4i", 0.1578, 0, 0.6016], ["N", "4i", 0.1744, 0, 0.0638], ["N", "4i", 0.4927, 0, 0.2718]], "relaxed_in": "r²SCAN", "starting_structure": "a calculated one from the Alexandria database"}, "ground_state": {"method": "r²SCAN", "program": "our DFT code", "energy_above_hull_meV_per_atom": 1, "magnetic_order": "none"}, "notes_on_the_results": {"notes": ["VASP then ran HSE06 on two of the defect's structures and on the perfect cell, with the atoms held. Those are the states that were stable in r²SCAN or might become so, and the hybrid hasn't tested any other charge. The valence-band top is the perfect cell's highest level, moved by r²SCAN's step from its k-point to the true top, and the gap of 1.4 eV is HSE06's by our DFT code. These values leave out spin–orbit coupling, which narrows the ground state's gap by 0.02 eV.", "As the Fermi level rises through the gap, the defect's charge goes from 0 to −1. (0/−1) is shallow: no deeper state of its hole was found, and a hydrogen-like model with a calculated band mass of 0.53 free-electron masses binds it by under 0.01 eV. No positive state was found to be stable in the gap.", "Counting from the valence-band top, the study from r²SCAN's energies, in the same gap, has (0/−1) shallow, under 0.01 eV from the valence-band top by a hydrogen-like model.", "At a charge of −1, it has 6 N at 2.49 to 2.56 Å, where Ca had 6 N at 2.49 Å.", "In HSE06 some of the charge is in a band at a charge of 0, so that state is left out.", "These further numbers aren't settled. A state at a charge of 0 isn't counted, since some of the charge is in a band. If it is counted, then by HSE06's own states, at 0 and −1, (0/−1) lies 0.16 eV inside the valence band. The energy of so spread a hole depends on the cell. At its one k-point, the perfect crystal's highest filled level lies 0.39 eV below the valence-band top, and the hole gains up to 0.14 eV by exchange with itself.", "The remaining notes are on the crystal's structure and ground state.", "At its size, the gap in r²SCAN is typically 20 to 40% too narrow, by our tests, and can be under half the real one."], "on_the_method": {"known_error": "Only two deep acceptors' levels were checked, which were 0.06 and 0.13 eV deeper than measured."}}, "run_times": {"this_property": ["Our DFT code, r²SCAN single point (12 atoms, 64 k-points): 11 s on 4 vCPUs (AMD EPYC).", "Our DFT code, HSE06 single point with band energies (12 atoms, 96 k-points, bands at 2 k-points): 52 min on 16 vCPUs (AMD EPYC).", "Our DFT code, r²SCAN single point with band energies (12 atoms, 135 k-points, bands at 4 k-points): 20 s on 4 vCPUs (Intel Xeon).", "Our DFT code, r²SCAN DFPT Γ-point phonons, permittivity and Born charges with their ground state (12 atoms, 160 k-points, further k-points of its own for the field's response): 89 s on 16 vCPUs (AMD EPYC).", "pydefect, finite-size charge corrections, 12 runs: 2 to 3 s each on 4 vCPUs, summing to 28 s.", "Its runs, timed or not, include those on the perfect crystal, and the semilocal search for the defect's structures."]}}